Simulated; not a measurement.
{"material": "amorphous Si₉₅Al₅ oxide", "nominal_atomic_percent": {"Al": 1.68, "O": 66.39, "Si": 31.93}, "how_its_cells_were_made": "The learned potential PET-MAD-S 1.6 cooled 6 melts of about 101 atoms (starting temperature 4400 to 4500 K) at 96 to 99 K/ps, with its pressure corrected to DFT's, to 45% of their starting temperature, and then to 300 K in a few ps. VASP, in r²SCAN+rVV10 without spin, then relaxed each glass's atoms and volume at 0 K. Springs kept the hot anions from pairing. So fast a quench leaves more disorder than a real glass has, and the composition may really crystallise or unmix.", "cells": 6, "density": {"method": "The volume that VASP's r²SCAN+rVV10 gave after the learned potential's quench.", "known_error": "It was 4% from the measured density (root mean square) in 45 oxide glasses and dense films.", "caution": "Some of these results are doubtful; see the notes after them.", "g_per_cm3": 2.24, "notes_on_the_results": {"caution": ["In cell 3, 12% of the volume lies over 2.2 Å from any atom, where another cell of this glass has 5%. Such holes can put the density, the conductivity and the dielectric constants far under a dense film's."]}}, "thermal_conductivity": {"method": "Calculated by the harmonic theory of Allen and Feldman, in r²SCAN+rVV10 without spin, by our plane-wave PAW DFT code. That relaxed each cell's atoms again at its volume, to 0.003 eV/Å, and found its force constants by perturbation theory, at 500 eV and Γ. They were interpolated to 4×4×4 wavevectors, with the long-ranged forces of the Born charges. A mode's diffusivity sums its couplings to the others by the heat flux, and we gave that sum's delta function a Gaussian's standard deviation of 1.5 meV, which is four spacings of the lower half of the modes. The modes have Bose–Einstein statistics, and the structure is frozen at every temperature. Anharmonicity, the long free paths of sound waves, any electrons' heat and a film's interfaces are left out.", "known_error": "It usually reads low, and it failed its check on films. For about 55 bulk oxide glasses at room temperature, it gave a median 0.8 of the measured value, and 0.65 to 1.1 for eight in ten. About a quarter of those were measured as diffusivities, which we multiplied by our own heat capacities. For 19 oxide and nitride films the median was 0.8 too, but that range was 0.5 to 1.6, and it predicted the changes between one laboratory's films no better than assuming none. In–Zn and In–Ga–Zn oxides read 0.45 to 0.75, and no oxide of Hf or Zr could be checked. Other temperatures are nearly unchecked, and the cold values can be much lower still, as Si₃N₄'s was at 100 K.", "numerical_tests": "In tests on three to fourteen oxide cells each, other k-points, a higher cutoff or HSE06 moved the value at 300 K by under 2%. Twice the atoms moved Al₂O₃'s by 2%, and SiO₂'s by −1 ± 8%. VASP's force constants, with our own sum, agreed within 3% in two cells.", "at_300_k_w_per_m_k": 0.917, "its_standard_error_over_the_cells": 0.02, "by_cell_at_300_k_w_per_m_k": {"1": 0.942, "2": 0.917, "3": 0.857, "4": 0.846, "5": 0.95, "6": 0.988}, "thermal_diffusivity_at_300_k_mm2_per_s": 0.556, "by_temperature_w_per_m_k": {"100 K": 0.443, "150 K": 0.626, "200 K": 0.754, "250 K": 0.847, "300 K": 0.917, "400 K": 1.01, "500 K": 1.07, "600 K": 1.11}}, "minimum_thermal_conductivity": {"method": "Cahill and Pohl's formula, for comparison, with the speeds of sound from Voigt's averages of VASP's r²SCAN+rVV10 elastic constants. For those a learned potential proposed how the ions follow a strain.", "known_error": "For about 75 oxides and nitrides, the value at 300 K was a median 1.0 times the measured one, and 0.7 to 1.6 for eight in ten. Such cells' Young's moduli average about a fifth under the measured ones, so the speeds are probably a tenth low.", "longitudinal_and_transverse_speeds_km_per_s": [5.97, 3.64], "at_300_k_w_per_m_k": 1.1, "at_high_temperature_w_per_m_k": 1.2}, "thermodynamics": {"method": "Our harmonic sums over the same r²SCAN+rVV10 modes of our DFT code, at constant volume.", "known_error": "They weren't checked against measurements. They leave out anharmonicity, expansion, the glass transition and the configurational entropy.", "heat_capacity_j_per_g_k": {"100 K": 0.255, "150 K": 0.407, "200 K": 0.535, "250 K": 0.643, "300 K": 0.735, "400 K": 0.875, "500 K": 0.971, "600 K": 1.04}, "vibrational_entropy_at_300_k_j_per_k_and_mole_of_atoms": 13.8, "zero_point_energy_mev_per_atom": 105.0}, "vibrations": {"method": "Our sums over the same harmonic r²SCAN+rVV10 modes and Allen–Feldman diffusivities of our DFT code, with the cells pooled. A participation ratio is 1 where all atoms share a mode's energy equally.", "known_error": "They weren't checked against measurements. In four cells of various glasses, VASP's wavenumbers agreed within about 5 cm⁻¹ (root mean square). So small a cell describes the lowest band poorly, and overstates a localised mode's participation ratio.", "columns": ["per cent of the modes", "their mean diffusivity in mm²/s", "per cent of the conductivity at 300 K", "their mean participation ratio at Γ", "per cent of the infrared intensity at Γ, by the Born charges of every cell"], "by_wavenumber_per_cm": {"0 to 100": [5.5, 0.981, 16.2, 0.5, 0.0], "100 to 200": [11.3, 0.829, 27.4, 0.52, 0.2], "200 to 300": [11.8, 0.657, 21.0, 0.49, 0.9], "300 to 400": [13.3, 0.495, 16.0, 0.5, 4.3], "400 to 500": [12.1, 0.341, 8.8, 0.46, 10.8], "500 to 600": [5.2, 0.305, 2.8, 0.43, 2.7], "600 to 700": [5.0, 0.382, 2.7, 0.38, 2.9], "700 to 800": [6.7, 0.316, 2.4, 0.31, 4.4], "800 to 900": [7.6, 0.16, 1.1, 0.24, 7.0], "900 to 1000": [2.8, 0.057, 0.1, 0.08, 9.9], "1000 to 1100": [8.5, 0.154, 0.6, 0.2, 41.2], "1100 to 1200": [7.4, 0.257, 0.7, 0.24, 12.2], "1200 to 1300": [2.8, 0.248, 0.2, 0.12, 3.4]}}, "dielectric_response": {"method": "Perturbation theory in r²SCAN+rVV10 by our DFT code, on a shifted 2×2×2 mesh, with the ions' part from the harmonic modes at Γ. One soft mode can dominate that part in a cell, so these are medians over every cell.", "known_error": "These weren't themselves checked against measurements. In 356 oxide cells both constants were a median 2% above those of a method in VASP, whose static constant erred by about 25% against measured oxides. That one was 1.6 to 1.8 times too high for five of nine films with much La or Zr, and only 0.4 to 0.6 of the four highest measured constants, those of Nb₂O₅, SrTa₂O₆, LaLuO₃ and a bismuth borate.", "electronic_dielectric_constant": 2.16, "static_dielectric_constant": 3.89, "mean_born_charges_e": {"Al": 2.61, "O": -1.6, "Si": 3.2}}, "run_times": ["r²SCAN+rVV10 relaxation, perturbation theory with a field and Allen–Feldman sums in our DFT code, 6 runs (99 to 101 atoms): 391 to 744 s each on 16 vCPUs (AMD EPYC)."]}